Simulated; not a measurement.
{"formula": "C13H14Cl2CoN2", "space_group": "Imm2", "property": "infrared spectrum", "method": {"name": "r²SCAN+rVV10, from the harmonic vibrations at Γ and the Born charges, with those charges from Berry phases, and with the electronic permittivity in HSE06", "program": "dft", "known_error": "In our tests of r²SCAN on 200 measured infrared and Raman lines of 41 crystals, half of the frequencies were within 1.6% and nine in ten within 7%, soft ones worst, but no intensity was compared with a measurement; none of those tests was on a magnet."}, "notes": ["In our tests HSE06's electronic permittivity was 5% below the measured one in MnO, and 7 to 25% below PBEsol+U's in four oxides.", "By symmetry, the optical modes are 20A2, seen in Raman spectra alone; and 26A1 + 23B1 + 24B2, seen in both Raman and infrared spectra.", "Only a few kinds of bond are examined in naming a mode's motion, so it may also stretch others.", "The magnetic order has less symmetry than the atoms, and the modes are averaged over its domains, so any splitting that it causes is left out.", "The lines are at their harmonic, transverse frequencies. Stability away from Γ wasn't calculated. Intensities are areas, averaged over directions and for a mole of the formula as it's written. A relative one has the largest as 100, and is null where symmetry forbids the line. Brackets give the direction of the field that is absorbed. Only the main shares of the kinetic energy are given.", "Harmonic stretches of bonds to H lie several per cent above the real ones.", "The remaining notes are on the crystal's structure and ground state.", "Without a U, the gap in r²SCAN+rVV10 of a compound with moments on an open d shell can be several times too narrow.", "r²SCAN+rVV10 can choose the wrong magnetic order, or give one to a crystal that really has none."], "values": {"infrared_active_lines": 73, "strongest_line_cm-1": 1048, "its_intensity_km_per_mol": 979, "total_intensity_km_per_mol": 3594, "highest_polar_longitudinal_frequency_cm-1": 3451, "lines": [{"frequency_cm-1": 53, "symmetry": "A2", "relative_intensity": null, "raman_active": true, "kinetic_energy": "Cl 44%, C 33%, N 15%"}, {"frequency_cm-1": 68, "symmetry": "B1 (∥ a)", "relative_intensity": 0, "raman_active": true, "kinetic_energy": "C 55%, Co 18%"}, {"frequency_cm-1": 81, "symmetry": "A2", "relative_intensity": null, "raman_active": true, "kinetic_energy": "C 78%, H 20%", "motion": "bends C₁₃H₁₄N₂ groups"}, {"frequency_cm-1": 85, "symmetry": "A1 (∥ c)", "relative_intensity": 0, "raman_active": true, "kinetic_energy": "Co 40%, C 36%"}, {"frequency_cm-1": 90, "symmetry": "B1 (∥ a)", "relative_intensity": 0, "raman_active": true, "kinetic_energy": "C 57%, Cl 18%, H 16%"}, {"frequency_cm-1": 97, "symmetry": "B2 (∥ b)", "relative_intensity": 0, "raman_active": true, "kinetic_energy": "C 75%", "motion": "turns C₁₃H₁₄N₂ groups"}, {"frequency_cm-1": 104, "symmetry": "B1 (∥ a)", "relative_intensity": 0, "raman_active": true, "kinetic_energy": "Cl 38%, C 37%"}, {"frequency_cm-1": 123, "symmetry": "B1 (∥ a)", "relative_intensity": 2, "raman_active": true, "kinetic_energy": "Cl 53%, C 22%"}, {"frequency_cm-1": 123, "symmetry": "B2 (∥ b)", "relative_intensity": 2, "raman_active": true, "kinetic_energy": "Cl 63%, C 34%"}, {"frequency_cm-1": 124, "symmetry": "A2", "relative_intensity": null, "raman_active": true, "kinetic_energy": "Cl 56%, C 28%"}, {"frequency_cm-1": 126, "symmetry": "A1 (∥ c)", "relative_intensity": 5, "raman_active": true, "kinetic_energy": "Cl 81%"}, {"frequency_cm-1": 150, "symmetry": "B2 (∥ b)", "relative_intensity": 7, "raman_active": true, "kinetic_energy": "Co 49%, C 23%"}, {"frequency_cm-1": 188, "symmetry": "A1 (∥ c)", "relative_intensity": 1, "raman_active": true, "kinetic_energy": "C 81%", "motion": "bends C₁₃H₁₄N₂ groups"}, {"frequency_cm-1": 245, "symmetry": "A2", "relative_intensity": null, "raman_active": true, "kinetic_energy": "C 66%, H 18%, N 16%", "motion": "bends C₁₃H₁₄N₂ groups"}, {"frequency_cm-1": 287, "symmetry": "A1 (∥ c)", "relative_intensity": 4, "raman_active": true, "kinetic_energy": "Cl 79%"}, {"frequency_cm-1": 319, "symmetry": "B2 (∥ b)", "relative_intensity": 3, "raman_active": true, "kinetic_energy": "C 72%, Co 16%", "motion": "bends C₁₃H₁₄N₂ groups"}, {"frequency_cm-1": 319, "symmetry": "B1 (∥ a)", "relative_intensity": 8, "raman_active": true, "kinetic_energy": "Cl 54%, Co 40%"}, {"frequency_cm-1": 324, "symmetry": "A1 (∥ c)", "relative_intensity": 0, "raman_active": true, "kinetic_energy": "C 63%, N 17%", "motion": "bends C₁₃H₁₄N₂ groups"}, {"frequency_cm-1": 348, "symmetry": "B1 (∥ a)", "relative_intensity": 4, "raman_active": true, "kinetic_energy": "H 42%, C 33%, N 21%", "motion": "bends C₁₃H₁₄N₂ groups"}, {"frequency_cm-1": 401, "symmetry": "A2", "relative_intensity": null, "raman_active": true, "kinetic_energy": "C 46%, H 37%, N 17%", "motion": "bends C₁₃H₁₄N₂ groups"}, {"frequency_cm-1": 410, "symmetry": "A2", "relative_intensity": null, "raman_active": true, "kinetic_energy": "C 70%, H 29%", "motion": "bends C₁₃H₁₄N₂ groups"}, {"frequency_cm-1": 416, "symmetry": "B1 (∥ a)", "relative_intensity": 0, "raman_active": true, "kinetic_energy": "C 51%, H 43%", "motion": "bends C₁₃H₁₄N₂ groups"}, {"frequency_cm-1": 432, "symmetry": "B1 (∥ a)", "relative_intensity": 0, "raman_active": true, "kinetic_energy": "C 71%, H 29%", "motion": "bends C₁₃H₁₄N₂ groups"}, {"frequency_cm-1": 434, "symmetry": "B2 (∥ b)", "relative_intensity": 3, "raman_active": true, "kinetic_energy": "N 42%, C 36%", "motion": "bends C₁₃H₁₄N₂ groups"}, {"frequency_cm-1": 442, "symmetry": "A1 (∥ c)", "relative_intensity": 2, "raman_active": true, "kinetic_energy": "C 40%, N 40%", "motion": "bends C₁₃H₁₄N₂ groups"}, {"frequency_cm-1": 504, "symmetry": "B2 (∥ b)", "relative_intensity": 1, "raman_active": true, "kinetic_energy": "C 56%, N 28%", "motion": "bends C₁₃H₁₄N₂ groups"}, {"frequency_cm-1": 520, "symmetry": "A1 (∥ c)", "relative_intensity": 0, "raman_active": true, "kinetic_energy": "C 55%, N 27%, H 16%", "motion": "bends C₁₃H₁₄N₂ groups"}, {"frequency_cm-1": 530, "symmetry": "B2 (∥ b)", "relative_intensity": 6, "raman_active": true, "kinetic_energy": "C 47%, H 35%, N 16%", "motion": "bends C₁₃H₁₄N₂ groups"}, {"frequency_cm-1": 581, "symmetry": "A1 (∥ c)", "relative_intensity": 4, "raman_active": true, "kinetic_energy": "C 56%, H 33%", "motion": "bends C₁₃H₁₄N₂ groups"}, {"frequency_cm-1": 628, "symmetry": "A2", "relative_intensity": null, "raman_active": true, "kinetic_energy": "H 59%, C 30%", "motion": "bends C₁₃H₁₄N₂ groups"}, {"frequency_cm-1": 654, "symmetry": "B1 (∥ a)", "relative_intensity": 3, "raman_active": true, "kinetic_energy": "C 74%, H 24%", "motion": "bends C₁₃H₁₄N₂ groups"}, {"frequency_cm-1": 657, "symmetry": "A2", "relative_intensity": null, "raman_active": true, "kinetic_energy": "C 64%, H 24%", "motion": "bends C₁₃H₁₄N₂ groups"}, {"frequency_cm-1": 670, "symmetry": "B1 (∥ a)", "relative_intensity": 10, "raman_active": true, "kinetic_energy": "H 58%, N 22%, C 18%", "motion": "bends C₁₃H₁₄N₂ groups"}, {"frequency_cm-1": 725, "symmetry": "A1 (∥ c)", "relative_intensity": 0, "raman_active": true, "kinetic_energy": "C 67%, H 18%", "motion": "bends C₁₃H₁₄N₂ groups"}, {"frequency_cm-1": 736, "symmetry": "B2 (∥ b)", "relative_intensity": 2, "raman_active": true, "kinetic_energy": "C 83%, H 17%", "motion": "bends C₁₃H₁₄N₂ groups"}, {"frequency_cm-1": 772, "symmetry": "B2 (∥ b)", "relative_intensity": 2, "raman_active": true, "kinetic_energy": "C 56%, N 27%, H 18%", "motion": "bends C₁₃H₁₄N₂ groups"}, {"frequency_cm-1": 788, "symmetry": "A1 (∥ c)", "relative_intensity": 8, "raman_active": true, "kinetic_energy": "C 66%, H 29%", "motion": "bends C₁₃H₁₄N₂ groups"}, {"frequency_cm-1": 827, "symmetry": "A2", "relative_intensity": null, "raman_active": true, "kinetic_energy": "H 78%, C 22%", "motion": "bends C₁₃H₁₄N₂ groups"}, {"frequency_cm-1": 829, "symmetry": "B2 (∥ b)", "relative_intensity": 2, "raman_active": true, "kinetic_energy": "H 61%, C 38%", "motion": "bends C₁₃H₁₄N₂ groups"}, {"frequency_cm-1": 834, "symmetry": "B1 (∥ a)", "relative_intensity": 0, "raman_active": true, "kinetic_energy": "H 79%, C 21%", "motion": "bends C₁₃H₁₄N₂ groups"}, {"frequency_cm-1": 841, "symmetry": "A1 (∥ c)", "relative_intensity": 5, "raman_active": true, "kinetic_energy": "C 65%, H 19%, N 15%"}, {"frequency_cm-1": 853, "symmetry": "B2 (∥ b)", "relative_intensity": 3, "raman_active": true, "kinetic_energy": "C 81%", "motion": "stretches C–C"}, {"frequency_cm-1": 874, "symmetry": "A1 (∥ c)", "relative_intensity": 4, "raman_active": true, "kinetic_energy": "C 62%, H 37%", "motion": "bends C₁₃H₁₄N₂ groups"}, {"frequency_cm-1": 942, "symmetry": "B1 (∥ a)", "relative_intensity": 0, "raman_active": true, "kinetic_energy": "H 54%, C 46%", "motion": "bends C₁₃H₁₄N₂ groups"}, {"frequency_cm-1": 959, "symmetry": "A1 (∥ c)", "relative_intensity": 1, "raman_active": true, "kinetic_energy": "H 68%, C 32%", "motion": "bends C₁₃H₁₄N₂ groups"}, {"frequency_cm-1": 964, "symmetry": "B2 (∥ b)", "relative_intensity": 0, "raman_active": true, "kinetic_energy": "H 77%, C 23%", "motion": "bends C₁₃H₁₄N₂ groups"}, {"frequency_cm-1": 966, "symmetry": "A2", "relative_intensity": null, "raman_active": true, "kinetic_energy": "H 72%, C 28%", "motion": "bends C₁₃H₁₄N₂ groups"}, {"frequency_cm-1": 991, "symmetry": "B1 (∥ a)", "relative_intensity": 0, "raman_active": true, "kinetic_energy": "H 74%, C 26%", "motion": "bends C₁₃H₁₄N₂ groups"}, {"frequency_cm-1": 1037, "symmetry": "A1 (∥ c)", "relative_intensity": 0, "raman_active": true, "kinetic_energy": "C 65%, H 34%", "motion": "bends C₁₃H₁₄N₂ groups"}, {"frequency_cm-1": 1040, "symmetry": "B2 (∥ b)", "relative_intensity": 1, "raman_active": true, "kinetic_energy": "C 69%, H 31%", "motion": "bends C₁₃H₁₄N₂ groups"}, {"frequency_cm-1": 1048, "symmetry": "B2 (∥ b)", "relative_intensity": 100, "raman_active": true, "kinetic_energy": "H 75%, N 20%", "motion": "bends C₁₃H₁₄N₂ groups"}, {"frequency_cm-1": 1074, "symmetry": "A1 (∥ c)", "relative_intensity": 4, "raman_active": true, "kinetic_energy": "H 72%, N 18%", "motion": "bends C₁₃H₁₄N₂ groups"}, {"frequency_cm-1": 1087, "symmetry": "A2", "relative_intensity": null, "raman_active": true, "kinetic_energy": "H 67%, C 31%", "motion": "bends C₁₃H₁₄N₂ groups"}, {"frequency_cm-1": 1118, "symmetry": "B1 (∥ a)", "relative_intensity": 4, "raman_active": true, "kinetic_energy": "H 72%, C 25%", "motion": "bends C₁₃H₁₄N₂ groups"}, {"frequency_cm-1": 1141, "symmetry": "A2", "relative_intensity": null, "raman_active": true, "kinetic_energy": "H 87%", "motion": "bends C₁₃H₁₄N₂ groups"}, {"frequency_cm-1": 1157, "symmetry": "B1 (∥ a)", "relative_intensity": 0, "raman_active": true, "kinetic_energy": "H 84%", "motion": "bends C₁₃H₁₄N₂ groups"}, {"frequency_cm-1": 1177, "symmetry": "A2", "relative_intensity": null, "raman_active": true, "kinetic_energy": "H 89%", "motion": "bends C₁₃H₁₄N₂ groups"}, {"frequency_cm-1": 1197, "symmetry": "A1 (∥ c)", "relative_intensity": 0, "raman_active": true, "kinetic_energy": "H 87%", "motion": "bends C₁₃H₁₄N₂ groups"}, {"frequency_cm-1": 1206, "symmetry": "B2 (∥ b)", "relative_intensity": 0, "raman_active": true, "kinetic_energy": "H 84%, C 16%", "motion": "bends C₁₃H₁₄N₂ groups"}, {"frequency_cm-1": 1216, "symmetry": "B2 (∥ b)", "relative_intensity": 2, "raman_active": true, "kinetic_energy": "C 64%, H 36%"}, {"frequency_cm-1": 1224, "symmetry": "A1 (∥ c)", "relative_intensity": 0, "raman_active": true, "kinetic_energy": "C 85%", "motion": "stretches C–C"}, {"frequency_cm-1": 1242, "symmetry": "B2 (∥ b)", "relative_intensity": 5, "raman_active": true, "kinetic_energy": "C 65%, H 24%"}, {"frequency_cm-1": 1250, "symmetry": "A1 (∥ c)", "relative_intensity": 0, "raman_active": true, "kinetic_energy": "C 58%, H 32%"}, {"frequency_cm-1": 1311, "symmetry": "B2 (∥ b)", "relative_intensity": 2, "raman_active": true, "kinetic_energy": "H 62%, C 38%", "motion": "bends C₁₃H₁₄N₂ groups"}, {"frequency_cm-1": 1346, "symmetry": "B1 (∥ a)", "relative_intensity": 0, "raman_active": true, "kinetic_energy": "H 69%, C 31%", "motion": "bends C₁₃H₁₄N₂ groups"}, {"frequency_cm-1": 1359, "symmetry": "A2", "relative_intensity": null, "raman_active": true, "kinetic_energy": "H 79%, C 21%", "motion": "bends C₁₃H₁₄N₂ groups"}, {"frequency_cm-1": 1382, "symmetry": "A2", "relative_intensity": null, "raman_active": true, "kinetic_energy": "C 88%", "motion": "stretches C–C antisymmetrically"}, {"frequency_cm-1": 1382, "symmetry": "B1 (∥ a)", "relative_intensity": 0, "raman_active": true, "kinetic_energy": "C 86%", "motion": "stretches C–C antisymmetrically"}, {"frequency_cm-1": 1464, "symmetry": "B1 (∥ a)", "relative_intensity": 3, "raman_active": true, "kinetic_energy": "C 68%, H 31%", "motion": "stretches C–C"}, {"frequency_cm-1": 1466, "symmetry": "A2", "relative_intensity": null, "raman_active": true, "kinetic_energy": "C 66%, H 33%", "motion": "stretches C–C"}, {"frequency_cm-1": 1471, "symmetry": "A1 (∥ c)", "relative_intensity": 1, "raman_active": true, "kinetic_energy": "H 91%", "motion": "bends C₁₃H₁₄N₂ groups"}, {"frequency_cm-1": 1531, "symmetry": "B2 (∥ b)", "relative_intensity": 22, "raman_active": true, "kinetic_energy": "C 63%, H 36%", "motion": "stretches C–C"}, {"frequency_cm-1": 1543, "symmetry": "A1 (∥ c)", "relative_intensity": 9, "raman_active": true, "kinetic_energy": "C 63%, H 36%", "motion": "stretches C–C"}, {"frequency_cm-1": 1623, "symmetry": "B1 (∥ a)", "relative_intensity": 0, "raman_active": true, "kinetic_energy": "C 91%", "motion": "stretches C–C"}, {"frequency_cm-1": 1624, "symmetry": "A2", "relative_intensity": null, "raman_active": true, "kinetic_energy": "C 90%", "motion": "stretches C–C"}, {"frequency_cm-1": 1629, "symmetry": "B2 (∥ b)", "relative_intensity": 0, "raman_active": true, "kinetic_energy": "H 60%, C 34%", "motion": "bends C₁₃H₁₄N₂ groups"}, {"frequency_cm-1": 1635, "symmetry": "A1 (∥ c)", "relative_intensity": 21, "raman_active": true, "kinetic_energy": "H 85%", "motion": "bends C₁₃H₁₄N₂ groups"}, {"frequency_cm-1": 1640, "symmetry": "B2 (∥ b)", "relative_intensity": 0, "raman_active": true, "kinetic_energy": "C 56%, H 42%"}, {"frequency_cm-1": 1642, "symmetry": "A1 (∥ c)", "relative_intensity": 6, "raman_active": true, "kinetic_energy": "C 83%, H 16%", "motion": "stretches C–C antisymmetrically"}, {"frequency_cm-1": 3045, "symmetry": "A1 (∥ c)", "relative_intensity": 1, "raman_active": true, "kinetic_energy": "H 95%", "motion": "stretches C–H symmetrically"}, {"frequency_cm-1": 3102, "symmetry": "B1 (∥ a)", "relative_intensity": 0, "raman_active": true, "kinetic_energy": "H 90%", "motion": "stretches C–H antisymmetrically"}, {"frequency_cm-1": 3147, "symmetry": "B2 (∥ b)", "relative_intensity": 0, "raman_active": true, "kinetic_energy": "H 92%", "motion": "stretches C–H"}, {"frequency_cm-1": 3148, "symmetry": "A2", "relative_intensity": null, "raman_active": true, "kinetic_energy": "H 92%", "motion": "stretches C–H"}, {"frequency_cm-1": 3149, "symmetry": "A1 (∥ c)", "relative_intensity": 0, "raman_active": true, "kinetic_energy": "H 92%", "motion": "stretches C–H"}, {"frequency_cm-1": 3150, "symmetry": "B1 (∥ a)", "relative_intensity": 0, "raman_active": true, "kinetic_energy": "H 92%", "motion": "stretches C–H"}, {"frequency_cm-1": 3166, "symmetry": "A2", "relative_intensity": null, "raman_active": true, "kinetic_energy": "H 92%", "motion": "stretches C–H"}, {"frequency_cm-1": 3167, "symmetry": "A1 (∥ c)", "relative_intensity": 0, "raman_active": true, "kinetic_energy": "H 92%", "motion": "stretches C–H"}, {"frequency_cm-1": 3167, "symmetry": "B1 (∥ a)", "relative_intensity": 0, "raman_active": true, "kinetic_energy": "H 92%", "motion": "stretches C–H"}, {"frequency_cm-1": 3167, "symmetry": "B2 (∥ b)", "relative_intensity": 1, "raman_active": true, "kinetic_energy": "H 91%", "motion": "stretches C–H"}, {"frequency_cm-1": 3381, "symmetry": "B2 (∥ b)", "relative_intensity": 9, "raman_active": true, "kinetic_energy": "H 96%", "motion": "stretches N–H symmetrically"}, {"frequency_cm-1": 3383, "symmetry": "A1 (∥ c)", "relative_intensity": 61, "raman_active": true, "kinetic_energy": "H 96%", "motion": "stretches N–H symmetrically"}, {"frequency_cm-1": 3446, "symmetry": "A2", "relative_intensity": null, "raman_active": true, "kinetic_energy": "H 91%", "motion": "stretches N–H antisymmetrically"}, {"frequency_cm-1": 3450, "symmetry": "B1 (∥ a)", "relative_intensity": 20, "raman_active": true, "kinetic_energy": "H 91%", "motion": "stretches N–H antisymmetrically"}]}, "structure": {"cell": {"a": 11.464, "b": 12.582, "c": 4.319}, "sites": [["N", "4d", 0, 0.1389, 0], ["H", "4c", 0.4228, 0, 0.4584], ["H", "8e", 0.0713, 0.1376, 0.8584], ["H", "8e", 0.1869, 0.2387, 0.2233], ["H", "8e", 0.1863, 0.3932, 0.5804], ["Co", "2a", 0, 0, 0.244], ["C", "2b", 0, 0.5, 0.8103], ["C", "4d", 0, 0.2292, 0.2018], ["C", "4d", 0, 0.4022, 0.6086], ["C", "8e", 0.1051, 0.2721, 0.3036], ["C", "8e", 0.1045, 0.3582, 0.5048], ["Cl", "4c", 0.1657, 0, 0.5235]], "relaxed_in": "r²SCAN+rVV10", "starting_structure": "a measured one from the Crystallography Open Database"}, "ground_state": {"method": "r²SCAN+rVV10", "program": "dft", "energy_above_hull_meV_per_atom": 147, "magnetic_order": "antiferromagnetic"}, "notes_on_the_results": {"notes": ["The Born charges, as means over directions and each element's atoms, are −0.91 for N, 0.16 for H, 1.78 for Co, 0.00 for C and −1.06 for Cl. A line's dipole needn't follow from the mean Born charges, since their principal values run from −1.78 to −0.31 for N, from −0.05 to 0.57 for H, from 1.46 to 2.19 for Co and from −0.32 to 1.34 for C.", "The remaining notes are on the crystal's structure and ground state.", "Its volume ends 5% smaller than in the measured structure from which it began. The calculation leaves out thermal and zero-point expansion."]}, "run_times": {"this_property": ["r²SCAN+rVV10 finite-difference Γ-point phonons with their ground state (64 atoms, 36 k-points, spin-polarised): 97 min on 16 vCPUs (AMD EPYC).", "r²SCAN+rVV10 single point with Berry-phase polarisation, 103 runs (64 atoms, 4×4×4 k-mesh, spin-polarised): 33 to 94 s each on 16 vCPUs, summing to 2.0 h.", "HSE06 single point (64 atoms, 9 k-points, spin-polarised): 73 s on 16 vCPUs (AMD EPYC).", "HSE06 DFPT permittivity and Born charges with their ground state (64 atoms, 9 k-points, further k-points of its own for the field's response, spin-polarised): 10 min on 32 vCPUs (AMD EPYC).", "Together these used 64 vCPU-hours."]}}